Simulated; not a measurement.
{"formula": "YNiCu", "space_group": "Pmma", "property": "electric field gradients and quadrupole couplings", "method": {"name": "r²SCAN", "program": "our DFT code", "known_error": "In our tests on 74 crystals, 83 quadrupole couplings of various elements lay typically 10% from the measured ones, and within 25% four times in five, though small ones can be far off."}, "notes": ["The gradients are for atoms at rest. Vzz is the tensor's principal value of largest size. A coupling is the size of eQVzz/h, for the isotope's tabulated quadrupole moment Q (Stone, IAEA, INDC(NDS)-0833, 2021).", "The gradient at Ni is less sure than the known error says. In our repeats of gradients over 0.3 × 10²¹ V/m² that passed our other checks, our DFT code's and VASP's sizes differed by over a quarter at 17 of 48 sites of Ni and 12 of 44 of Ir, against 4% of all others."], "caution": "Some of these results are doubtful; see the notes after them.", "structure": {"cell": {"a": 3.997, "b": 3.683, "c": 7.195}, "sites": [["Y", "2e", 0.25, 0, 0.2338], ["Ni", "2f", 0.25, 0.5, 0.9189], ["Cu", "2f", 0.25, 0.5, 0.5898]], "relaxed_in": "r²SCAN", "starting_structure": "a calculated one from the Alexandria database"}, "values": {"sites": {"Y": {"Vzz_1e21_V_per_m2": -3.91, "asymmetry": 0.23}, "Ni": {"Vzz_1e21_V_per_m2": 1.77, "asymmetry": 0.81, "isotope": "61Ni", "quadrupole_coupling_size_MHz": 6.92, "highest_NQR_line_MHz": 3.82}, "Cu": {"Vzz_1e21_V_per_m2": 4.82, "asymmetry": 0.66, "Vzz_axis": "along b", "isotope": "63Cu", "quadrupole_coupling_size_MHz": 25.7, "highest_NQR_line_MHz": 13.7}}}, "ground_state": {"method": "r²SCAN", "program": "our DFT code", "energy_above_hull_meV_per_atom": 24, "magnetic_order": "none"}, "notes_on_the_results": {"notes": ["By Löwdin's projections, Cu's d orbitals hold 9.75 electrons, and dxy + dx²−y² − (dxz + dyz)/2 − dz² is −0.01, with z along the axis of Vzz. These counts move charge from anions to cations, so they compare only between sites with like neighbours, and to about 0.03 electron. A positive imbalance makes Vzz more positive, but uneven p orbitals, which aren't counted, often outweigh it.", "At Y and Ni, a coarser mesh of k-points may change the gradient by up to a quarter, or by 0.04 × 10²¹ V/m² where it is small.", "Where the asymmetry is near 1, Vzz's sign and axis say little.", "The remaining notes are on the crystal's structure and ground state.", "The crystal's relaxation began in space group P2/m with 6 atoms in the primitive cell, and ended within 0.03 Å of the higher symmetry of space group Pmma."]}, "run_times": {"this_property": ["Our DFT code, r²SCAN single point with electric field gradients, 2 runs (6 atoms): 20 s (1,728 k-points) and 25 s (3,584 k-points) on 16 vCPUs (AMD EPYC).", "Our DFT code, r²SCAN single point (6 atoms, 800 k-points): 44 s on 4 vCPUs (AMD EPYC).", "Together these used 15 vCPU-minutes."]}}